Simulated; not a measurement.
{"formula": "CaB6", "space_group": "Pm-3m", "property": "the elastic constants, and the bulk, shear and Young's moduli", "method": {"name": "small strains, starting from the crystal as relaxed in PBE+D3", "program": "our DFT code", "run_in": "PBE+D3", "as_run": ["Our DFT code strained the relaxed crystal, in PBE+D3."], "in_general": "The cell is strained slightly along each independent direction, its atoms are relaxed, and the elastic constants are read from the stresses, in the ground state's own method and magnetic order. The moduli are Hill's means for a dense polycrystal at 0 K. They say how a perfect crystal gives at first, and nothing of when it yields or breaks. Our DFT code, VASP or ABINIT gives the forces and stresses, and our own scripts fit the constants to them. Outside our DFT code they also relax the atoms, and they correct VASP's stress for its cutoff."}, "notes": ["Our DFT code strained the relaxed crystal, in PBE+D3."], "caution": "Some of these results are doubtful; see the notes after them.", "values": {"bulk_modulus_in_GPa": 155, "shear_modulus_in_GPa": 87, "Young's_modulus_in_GPa": 221}, "structure": {"cell": {"a": 4.115}, "sites": [["Ca", "1a", 0, 0, 0], ["B", "6f", 0.2013, 0.5, 0.5]], "relaxed_in": "PBE+D3", "starting_structure": "a measured one from the Crystallography Open Database"}, "notes_on_the_results": {"notes": ["Elastic constants in GPa (atoms relaxed under strains of about 1%): C₁₁ = 452, C₁₂ = 6.9, C₄₄ = 41.1.", "A polycrystal, by Hill's mean: bulk modulus 155 GPa, shear modulus 87.3 GPa, Young's modulus 221 GPa, Poisson's ratio 0.26. The crystal is so anisotropic that the mean is only a rough guide, since Reuss's and Voigt's bounds put the shear modulus between 61.0 and 114 GPa."]}, "run_times": {"this_calculation": ["Our DFT code, PBE+D3 relaxation in a fixed cell for the elastic constants, 2 runs (7 atoms, 17×17×17 k-mesh, 5 steps): 16 to 17 s each on 16 vCPUs (Intel Xeon)."]}}